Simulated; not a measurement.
{"formula": "Co5MnS8", "space_group": "F-43m", "property": "orbital make-up of the electronic states", "method": {"name": "r²SCAN, with Löwdin's projections of the states", "program": "our DFT code", "known_error": "In our tests on 61 crystals, our DFT code and VASP agreed within 0.05 eV on a centre and 1 point on a share nine times in ten, but another choice of orbitals often changes a share by 10 to 60% of itself, and typically moves a centre by 0.1 eV, or by 0.3 for an early metal's d and 0.7 for a metal's p."}, "notes": ["Our DFT code projects the states on free atoms' orbitals, made orthogonal by Löwdin's method, and our own script averages over energy, so counts and shares are approximate.", "A shell's centre is the mean energy of the middle 80% of its filled states, over all its element's atoms, and its marks are the means around their 10% and 90% points. Its count includes its share of the bonds, so a formally empty shell has one too.", "Energies are from the valence-band top, and states are counted down to −12 eV, or −17 for S 3p. A shell may have gaps between its marks, so its centre is a mean and needn't be a level. Weight in a distant band can pull a mark far out, and the centre too.", "The shares of the highest filled and the lowest empty state are means over any states that are degenerate with them. Those within 0.3 eV can differ, since a flatter band nearby can outweigh that state.", "The rest of the states lies in shells that aren't named, such as most elements' outer s, or in no orbital, as between the atoms. Most metals' empty p shells aren't projected on, so their neighbours' counts and shares take in part of that weight.", "The remaining notes are on the crystal's structure and ground state.", "r²SCAN's large moments can open a gap in a chalcogenide or pnictide of Fe, Co or Ni that is really a metal, as FeSe is, though a real gap may also be over twice as wide.", "r²SCAN can choose the wrong magnetic order, or give one to a crystal that really has none."], "values": {"filled_shells": {"Co 3d": {"electrons_per_atom": 7.6, "centre_eV": -1.87, "lower_mark_eV": -4.4, "upper_mark_eV": -0.6}, "Mn 3d": {"electrons_per_atom": 5.3, "centre_eV": -2.89, "lower_mark_eV": -4.9, "upper_mark_eV": -1.0}, "S 3p": {"electrons_per_atom": 4.6, "centre_eV": -3.88, "lower_mark_eV": -6.1, "upper_mark_eV": -1.1}}, "shares_within_0.3_eV_of_the_valence_band_top_percent": {"Co 3d": 53, "S 3p": 39, "Mn 3d": 5, "the rest": 3}, "shares_within_0.3_eV_of_the_conduction_band_bottom_percent": {"Co 3d": 68, "S 3p": 21, "Mn 3d": 1, "the rest": 10}, "shares_of_the_highest_filled_state_percent": {"S 3p": 51, "Co 3d": 40, "Mn 3d": 6, "the rest": 3}, "shares_of_the_lowest_empty_state_percent": {"Co 3d": 70, "S 3p": 17, "Mn 3d": 1, "the rest": 12}, "other_spins_edge_below_the_valence_band_top_eV": 0.23, "other_spins_edge_above_the_conduction_band_bottom_eV": 0.27, "top_and_bottom_have_opposite_spins": false}, "structure": {"cell": {"a": 9.547}, "sites": [["Co", "4a", 0, 0, 0], ["Co", "16e", 0.6252, 0.6252, 0.6252], ["Mn", "4c", 0.25, 0.25, 0.25], ["S", "16e", 0.3898, 0.3898, 0.3898], ["S", "16e", 0.8626, 0.8626, 0.8626]], "relaxed_in": "r²SCAN", "starting_structure": "a calculated one from the Alexandria database"}, "ground_state": {"method": "r²SCAN", "program": "our DFT code", "energy_above_hull_meV_per_atom": 9, "magnetic_order": "ferrimagnetic"}, "run_times": {"this_property": ["Our DFT code, r²SCAN single point with density of states (14 atoms, 6×6×6 k-mesh, 10×10×10 k-mesh for the density of states, spin-polarised): 35 s on 16 vCPUs (AMD EPYC)."]}}